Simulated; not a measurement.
{"formula": "CsTmZnSe3", "space_group": "Cmcm", "property": "point defect", "of": {"defect": "Zn on Tm's site"}, "method": {"name": "HSE06 supercell at one k-point, with the atoms held where r²SCAN+rVV10 left them after a search in PBEsol, and corrected for its size", "program": "VASP 6.6.1, with our DFT code for the band gap and the permittivities, and pydefect 0.10.1 for the correction", "known_error": "This sort of defect wasn't checked systematically, but donors' levels deeper than 0.1 eV were 0.3 eV from measured ones on average, and anion vacancies' 0.5 eV; it binds localised holes less deeply than our study in r²SCAN, by up to 2 eV in the widest gaps."}, "notes": ["Charges from +1 to −1 were calculated, in a supercell of 48 atoms whose images lie 10.0 Å apart. There, at one mean-value k-point, away from Γ, VASP relaxed nine defect structures with PBEsol, and then, with r²SCAN+rVV10, the best at each charge that the defect held. A relaxation stops, often at its first step in the second functional, once it is predicted to gain under 4 meV more in the first or 8 meV in the second, and that gain is counted. One that runs out of steps may have up to 50 meV left. The size correction (after Kumagai and Oba) uses a static permittivity of 6.7 to 12.2 by axis.", "This Zn has no valence electron left to give once the defect's charge is −1, so at +1 the further holes are on the host's atoms. Only the nearest neighbours are listed, so longer bonds may be left out.", "The remaining notes are on the crystal's structure and ground state.", "Tm is calculated as trivalent, with its 4f electrons held in the core, so their moment and levels are left out. Its PAW file is pslibrary's, regenerated with an added f projector that was set by agreement with VASP.", "Tm's empty 4f level may really lie below the conduction band, and narrow the gap.", "The gap in r²SCAN+rVV10 is usually too narrow, unless a real 4f level lies inside it."], "caution": "Some of these results are doubtful; see the notes after them.", "values": {"host_band_gap_eV": 3.07, "stable_charges": null, "transition_levels": [{"charges": "+1/-1", "above_valence_band_eV": null, "below_conduction_band_eV": null}]}, "structure": {"cell": {"a": 4.08, "b": 15.806, "c": 10.761}, "sites": [["Cs", "4c", 0, 0.2583, 0.25], ["Tm", "4a", 0, 0, 0], ["Zn", "4c", 0, 0.5407, 0.25], ["Se", "4c", 0, 0.946, 0.25], ["Se", "8f", 0, 0.3822, 0.5556]], "relaxed_in": "r²SCAN+rVV10", "starting_structure": "a measured one from the Crystallography Open Database"}, "ground_state": {"method": "r²SCAN+rVV10", "program": "our DFT code", "energy_above_hull_meV_per_atom": 0, "magnetic_order_without_4f_moments": "none"}, "notes_on_the_results": {"notes": ["VASP then ran HSE06 on four of the defect's structures and on the perfect cell, with the atoms held. Those are the states that were stable in r²SCAN or might become so, and the hybrid hasn't tested any other charge. The valence-band top is the perfect cell's highest level, moved by r²SCAN's step from its k-point to the true top, and the gap of 3.1 eV is HSE06's by our DFT code. The 4f electrons of Tm are held in the core, so any band edge, level or trapping that they would bring is left out.", "As the Fermi level rises through the gap, the defect's charge seems to go from +1 to −1. (+1/−1) isn't settled: at a charge of 0, the study in r²SCAN, with self-interaction taken out, traps its hole, and the hybrid binds it less than that study does, and by under 0.6 eV if at all, on a structure from that study. Whatever that state's energy, the charges +1 and −1 cross 0.60 eV above the valence-band top and 2.46 eV below the conduction-band bottom, so the acceptor level is at least that deep. The charge of +1 may not be stable at all, since the state at a charge of 0 may lie lower.", "Counting from the valence-band top, the study from r²SCAN+rVV10's energies, in the same gap, has (+1/0) unsettled at 0.05 eV; (0/−1) at 0.84 eV. That study's energy at a charge of 0 isn't plain r²SCAN's, whose self-interaction tends to spread a carrier. The trapped hole's energy is taken from its orbital, as calculated in the same structure without that carrier.", "At a charge of −1, it has 6 Se at 2.65 to 2.85 Å and 4 Zn at 3.40 Å, where Tm had 6 Se at 2.82 Å and 4 Zn at 3.44 Å. At a charge of +1, it has 6 Se at 2.43 to 2.91 Å and 2 Zn at 3.13 Å, where Tm had 6 Se at 2.82 Å and 4 Zn at 3.44 Å (of which 2 Zn are now 3.83 Å away), and lies 0.7 Å off the site, and 2 Se atoms have moved 0.8 Å towards the defect's site, and two Se have formed a bond of 2.43 Å.", "With self-interaction taken out, the study in r²SCAN traps a hole 0.84 eV from the valence-band top, at a charge of 0. Methods can differ by half an eV or more on such a carrier, even on one structure.", "These further numbers aren't settled. A state at a charge of 0 isn't counted, since a carrier is bound less than in r²SCAN with its self-interaction taken out. If it is counted, then by HSE06's own states, at +1, 0 and −1, the metastable (0/−1) lies 0.54 eV above the valence-band top.", "HSE06 often makes so wide a gap too narrow, by a few tenths of an eV or, in the widest, by over 2 eV, so levels may lie further from one edge or both than is given, and one just inside the true gap may be missed."]}, "run_times": {"this_property": ["Our DFT code, r²SCAN single point, 2 runs (12 atoms): 14 s (48 k-points) and 20 s (120 k-points) on 4 vCPUs (Intel Xeon).", "Our DFT code, r²SCAN single point with band energies (12 atoms, 48 k-points, bands at 52 k-points): 13 s on 16 vCPUs (Intel Xeon).", "Our DFT code, r²SCAN single point with band energies, 2 runs (12 atoms): 13 s (48 k-points, bands at 8 k-points) and 27 s (81 k-points, bands at 4 k-points) on 4 vCPUs (Intel Xeon).", "Our DFT code, HSE06 single point with band energies (12 atoms, 48 k-points, bands at 1 k-point): 2.8 min on 16 vCPUs (Intel Xeon).", "Our DFT code, r²SCAN DFPT Γ-point phonons, permittivity and Born charges with their ground state (12 atoms, 81 k-points, 768-point k-mesh for the field's response in a reduced basis): 26 min on 16 vCPUs (Intel Xeon).", "pydefect, finite-size charge corrections, 17 runs: 2 to 3 s each on 4 vCPUs, summing to 45 s.", "Its runs, timed or not, include those on the perfect crystal, and the semilocal search for the defect's structures."]}}